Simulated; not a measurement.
{"formula": "Ge", "space_group": "P6_3/mmc", "property": "point defect", "of": {"defect": "N on Ge's site", "site": ["Ge", "4f", "1/3", "2/3", 0.1559]}, "method": {"name": "r²SCAN supercell at one k-point, searched from several starting structures in PBEsol, corrected for its size, and set against HSE06's band edges", "program": "VASP 6.6.1, with our DFT code for the band edges and the permittivity, and pydefect 0.10.1 for the correction", "known_error": "Twenty donors' levels were 0.15 eV from measured ones on average, but the seven deeper than 0.1 eV were 0.4 off and the worst 1.4; formation energies were 0.5 eV off for Schottky and Frenkel pairs, nearly all in halides, and a like calculation of neutral oxygen vacancies was 0.8 eV off."}, "notes": ["N₂ is taken as no richer than at 1000 K and 1 bar, and all else is at 0 K.", "Only the nearest neighbours are listed, so longer bonds may be left out."], "caution": "Some of these results are doubtful; see the notes after them.", "structure": {"cell": {"a": 4.004, "c": 13.144}, "sites": [["Ge", "4e", 0, 0, 0.0932], ["Ge", "4f", "1/3", "2/3", 0.1559]], "relaxed_in": "r²SCAN", "starting_structure": "a calculated one from the Materials Project"}, "values": {"host_band_gap_eV": 0.57, "stable_charges": [1, -1], "transition_levels": [{"charges": "+1/-1", "above_valence_band_eV": 0.14, "below_conduction_band_eV": 0.43}], "formation_energy_with_fermi_level_at_valence_band_top_eV": {"+1": 3.35, "-1": 3.63}, "formation_energy_with_fermi_level_in_mid_gap_eV": 3.35, "growth_for_these_energies": {"favours_the_defect": "most", "chemical_potentials_from_elements_at_0_K_eV": {"N": -1.03, "Ge": 0.0}, "in_equilibrium_with": ["the phases into which the crystal would decompose, in its place", "elemental Ge", "N₂ gas at 1000 K and 1 bar"]}}, "ground_state": {"method": "r²SCAN", "program": "our DFT code", "energy_above_hull_meV_per_atom": 8, "magnetic_order": "none"}, "notes_on_the_results": {"notes": ["Charges from +1 to −1 were calculated, in a supercell of 56 atoms whose images lie 10.6 Å apart. There, at one mean-value k-point, away from Γ, VASP relaxed twelve defect structures with PBEsol, and then, with r²SCAN, the best at each charge that the defect held. A relaxation stops, often at its first step in the second functional, once it is predicted to gain under 4 meV more in the first or 8 meV in the second, and that gain is counted. One that runs out of steps may have up to 50 meV left. The size correction (after Kumagai and Oba) uses a static permittivity of 14.6 to 15.7 by axis, from our DFT code's perturbation theory with r²SCAN. That functional gives this crystal a direct gap of only 0.27 eV, so the permittivity is a rough one, from a coarse k-mesh that avoids the points of high symmetry. Of two sites it is on the one that is lowest at a charge of +1, by 0.01 eV in PBEsol. Its other charges were started only there, and on another site its levels may differ.", "Aligned by the mean electrostatic potential, HSE06's valence-band top lies 0.11 eV below r²SCAN's, and its conduction-band bottom 0.17 eV above r²SCAN's, whose gap is 0.28 eV with the supercell's settings. Unless it is said below, a deep level stays put while those edges move, so its depth changes by that edge's shift.", "The level (+1/−1) takes more than one electron at once (negative U), and there the charge 0 lies 0.12 eV higher by a hydrogen-like estimate.", "At a charge of +1, it has 4 Ge at 2.08 to 2.15 Å, where Ge had 4 Ge at 2.46 Å. At a charge of −1, it has 3 Ge at 1.95 Å, where Ge had 4 Ge at 2.46 Å (of which 1 Ge is now 3.17 Å away), and lies 1.0 Å off the site.", "These energies put the crystal 8 meV per atom above its competing phases of other formulas, which is within the functional's error, so it is taken as level with them, which narrows the chemical potentials' range or fixes them.", "The remaining notes are on the crystal's structure and ground state.", "Another structure of this formula, a measured one (COD 9011999) in space group Fd-3m, lies 7 meV per atom below the crystal.", "In r²SCAN, a gap as narrow as this crystal's is often half the real one, or less."]}, "run_times": {"this_property": ["Our DFT code, r²SCAN single point (8 atoms, 72 k-points): 5 s on 4 vCPUs (AMD EPYC).", "Our DFT code, HSE06 single point with band energies, 2 runs (8 atoms, 98 k-points): 35 s (bands at 1 k-point) and 49 s (bands at 3 k-points) on 16 vCPUs (AMD EPYC).", "Our DFT code, r²SCAN single point with band energies (8 atoms, 147 k-points, bands at 4 k-points): 6 s on 4 vCPUs (AMD EPYC).", "Our DFT code, r²SCAN DFPT permittivity and Born charges with their ground state (8 atoms, 72 k-points): 4.7 min on 4 vCPUs (AMD EPYC).", "Our DFT code, r²SCAN DFPT Γ-point phonons with their ground state (8 atoms, 72 k-points): 3.4 min on 16 vCPUs (AMD EPYC).", "pydefect, finite-size charge corrections, 11 runs: 2 to 3 s each on 4 vCPUs, summing to 30 s.", "Its runs, timed or not, include those on the perfect crystal, and any on an element, but not those behind its hull of competing phases."]}}